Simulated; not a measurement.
{"formula": "NH4CsF2", "space_group": "Pnma", "property": "point defect", "of": {"defect": "interstitial F"}, "method": {"name": "HSE06 supercell at one k-point, with the atoms held where r²SCAN left them after a search in PBEsol, and corrected for its size", "program": "VASP 6.6.1, with our DFT code for the band gap and the permittivities, and pydefect 0.10.1 for the correction"}, "notes": ["Charges from +1 to −1 were calculated, in a supercell of 128 atoms whose images lie 11.0 Å apart. There, at one mean-value k-point, away from Γ, VASP relaxed nine defect structures with PBEsol, and then, with r²SCAN, the best at each charge that the defect held. A relaxation stops, often at its first step in the second functional, once it is predicted to gain under 4 meV more in the first or 8 meV in the second, and that gain is counted. One that runs out of steps may have up to 50 meV left. The size correction (after Kumagai and Oba) uses a static permittivity of 6.5 to 9.2 by axis.", "Each charge's spin was chosen at a k-point that splits degenerate levels, and in PBEsol unless another came close there, so a higher one may be the true one. Only its likeliest places were calculated, so a lower one may have been missed. Only the nearest neighbours are listed, so longer bonds may be left out.", "The remaining notes are on the crystal's structure and ground state.", "The gap in r²SCAN is typically 20 to 30% too narrow, by our tests."], "caution": "Some of these results are doubtful; see the notes after them.", "values": {"host_band_gap_eV": 7.72, "stable_charges": [1, 0, -1], "transition_levels": [{"charges": "+1/0", "above_valence_band_eV": 2.54, "below_conduction_band_eV": 5.18}, {"charges": "0/-1", "above_valence_band_eV": 2.81, "below_conduction_band_eV": 4.91}]}, "structure": {"cell": {"a": 7.189, "b": 4.139, "c": 13.622}, "sites": [["Cs", "4c", 0.1084, 0.25, 0.1444], ["N", "4c", 0.3574, 0.25, 0.8934], ["H", "4c", 0.2658, 0.25, 0.8331], ["H", "4c", 0.4895, 0.25, 0.8639], ["H", "8d", 0.1698, 0.545, 0.4361], ["F", "4c", 0.1365, 0.25, 0.7398], ["F", "4c", 0.2593, 0.25, 0.4984]], "relaxed_in": "r²SCAN", "starting_structure": "a calculated one from the Materials Project"}, "ground_state": {"method": "r²SCAN", "program": "our DFT code", "energy_above_hull_meV_per_atom": 0, "magnetic_order": "none"}, "notes_on_the_results": {"notes": ["VASP then ran HSE06 on three of the defect's structures and on the perfect cell, with the atoms held. Those are the states that were stable in r²SCAN or might become so, and the hybrid hasn't tested any other charge. The valence-band top is the perfect cell's highest level, moved by r²SCAN's step from its k-point to the true top, and the gap of 7.7 eV is HSE06's by our DFT code.", "As the Fermi level rises through the gap, the defect's charge goes from +1 to 0, then −1. (+1/0) lies 2.54 eV above the valence-band top and 5.18 eV below the conduction-band bottom. (0/−1) lies 2.81 eV above the valence-band top and 4.91 eV below the conduction-band bottom.", "Counting from the valence-band top, the study from r²SCAN's energies, in the same gap, has (+1/0) at 2.30 eV; (0/−1) at 2.85 eV.", "At a charge of −1, it has 2 H at 1.56 Å, and 4 H atoms have moved 0.8 to 1.0 Å off their sites. At a charge of 0, with one unpaired electron and 88% of the atoms' spin on one N, it has 1 H at 1.07 Å, and one H atom has moved 1.1 Å off its site. At a charge of +1, it has 1 N at 1.45 Å and 1 H at 1.48 Å, and 3 H atoms have moved 0.8 to 0.9 Å away from it.", "In the study in r²SCAN, the last hole at a charge of +1 is bound hardly more deeply, if at all, than one that traps itself in the perfect crystal, which gains 2.64 eV with its self-interaction avoided. So it may belong or pass to the host, and that charge may not be stable. HSE06 often makes so wide a gap too narrow, by a few tenths of an eV or, in the widest, by over 2 eV, so levels may lie further from one edge or both than is given, and one just inside the true gap may be missed."], "on_the_method": {"known_error": "This sort of defect wasn't checked systematically, but donors' levels deeper than 0.1 eV were 0.3 eV from measured ones on average, and anion vacancies' 0.5 eV."}}, "run_times": {"this_property": ["Our DFT code, r²SCAN single point (32 atoms, 24 k-points): 13 s on 4 vCPUs (AMD EPYC).", "Our DFT code, r²SCAN single point (32 atoms, 96 k-points): 8 s on 16 vCPUs (AMD EPYC).", "Our DFT code, HSE06 single point with band energies (32 atoms, 18 k-points, bands at 1 k-point): 39 s on 16 vCPUs (AMD EPYC).", "Our DFT code, r²SCAN single point with band energies (32 atoms, 48 k-points, bands at 4 k-points): 22 s on 4 vCPUs (AMD EPYC).", "Our DFT code, r²SCAN DFPT Γ-point phonons, permittivity and Born charges with their ground state (32 atoms, 24 k-points, further k-points of its own for the field's response): 57 s on 16 vCPUs (AMD EPYC).", "pydefect, finite-size charge corrections, 11 runs: 2 to 3 s each on 4 vCPUs (AMD EPYC), summing to 24 s.", "Its runs, timed or not, include those on the perfect crystal, and the semilocal search for the defect's structures."]}}